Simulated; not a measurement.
{"formula": "Sc4Ta2Al3C3", "space_group": "C2/c", "property": "relaxed structure and formation energy", "method": {"name": "r²SCAN", "program": "dft", "known_error": "On alloys and other crystals with few anions or none in our tests, it missed measured formation enthalpies by 0.05 eV per atom and volumes by 1.5% on average. Its competing phases and elements may have used any of our builds. Put on one zero, their energies agreed within 0.13 meV per atom in nine of ten, but about one magnetic run in fifty ended in another state."}, "notes": ["A learned potential took the relaxation's first steps, and DFT finished it. No distortion of lower symmetry was looked for, except any that an order of spins or orbitals brings, so the crystal may be unstable against one.", "The values with spin–orbit coupling rest on a further run, with no atom moved. All the others leave it out.", "The hull is built from a list of measured and predicted phases of these elements, in the same method. Most of those were relaxed by a learned potential and then loosely by DFT, which in a few left the potential's cell as it was.", "In our tests the cohesive energies of 22 transition metals missed by 0.4 eV per atom on average, and a compound carries its elements' errors in proportion.", "The states at the Fermi level are averaged over about 0.1 eV.", "A label such as Sc1 counts that element's sites, in the structure's order.", "The formation energy is relative to hcp Sc (ferromagnetic in r²SCAN, unlike the real metal; the moments lower that metal by about 40 meV per Sc atom), bcc Ta, fcc Al and graphite.", "Our list of phases has no other structure of this formula, so none was compared."], "structure": {"cell": {"a": 9.733, "b": 5.634, "c": 14.598, "beta": 103.31}, "sites": [["Sc", "8f", 0.1142, 0.0738, 0.0908], ["Sc", "8f", 0.214, 0.0892, 0.4092], ["Ta", "8f", 0.0616, 0.412, 0.9229], ["Al", "4e", 0, 0.8663, 0.25], ["Al", "8f", 0.1412, 0.4428, 0.2485], ["C", "4c", 0.25, 0.25, 0], ["C", "8f", 0.0783, 0.2654, 0.5]], "relaxed_in": "r²SCAN", "before_relaxation": {"source": "a calculated one from the Open Quantum Materials Database", "space_group": "C2/c", "cell": {"a": 9.751, "b": 5.639, "c": 14.619, "beta": 103.28}, "sites": [["Sc", "8f", 0.1143, 0.0743, 0.0911], ["Sc", "8f", 0.2144, 0.0889, 0.409], ["Ta", "8f", 0.0613, 0.4122, 0.9226], ["Al", "4e", 0, 0.8692, 0.25], ["Al", "8f", 0.1424, 0.4417, 0.2486], ["C", "4c", 0.25, 0.25, 0], ["C", "8f", 0.0787, 0.2639, 0.5]]}}, "values": {"formation_energy_eV_per_atom": -0.632, "energy_above_hull_meV_per_atom": 60, "cohesive_energy_eV_per_atom": 6.1, "band_gap_eV": 0.0, "states_at_fermi_level_per_eV_per_atom": 0.46, "unenhanced_sommerfeld_coefficient_mJ_per_K2_per_mol_of_atoms": 1.08, "density_g_per_cm3": 5.62, "volume_Å3_per_atom": 16.23, "magnetic_order": "none", "formation_energy_with_spin_orbit_eV_per_atom": -0.631, "band_gap_with_spin_orbit_eV": 0.0, "states_at_fermi_level_with_spin_orbit_per_eV_per_atom": 0.46, "dimensions_of_bonding": 3, "is_polar": false, "nearest_neighbours_Å": {"Ta–C": 2.12, "Sc–C": 2.3, "Al–Al": 2.76}, "neighbours": {"Sc1 and Sc2": "3 C at 2.30 to 2.31 Å, 3 Al at 3.01 to 3.08 Å, 4 Ta at 3.05 to 3.35 Å and 5 Sc at 3.15 to 3.35 Å", "Ta": "3 C at 2.12 Å, 3 Al (1 at 2.91, 1 at 2.92 and 1 at 2.94 Å), 1 Ta at 2.96 Å and 8 Sc at 3.05 to 3.35 Å", "Al1 and Al2": "2 Al at 2.76 Å, 2 Ta at 2.91 to 2.94 Å and 4 Sc at 3.01 to 3.08 Å", "C1": "2 Ta at 2.12 Å and 4 Sc (2 at 2.30 and 2 at 2.31 Å) [CTa₂Sc₄ octahedron, angles 87 to 93°]", "C2": "2 Ta at 2.12 Å and 4 Sc (3 at 2.30 and 1 at 2.31 Å) [CTa₂Sc₄ octahedron, angles 86 to 98°]"}, "lowest_mixture_of_other_formulas": [{"formula": "Sc3AlC", "space_group": "Pm-3m", "share_of_atoms": 0.312, "formation_energy_eV_per_atom": -0.695, "structure_is_from": "the Materials Project"}, {"formula": "ScTa2C3", "space_group": "Immm", "share_of_atoms": 0.25, "formation_energy_eV_per_atom": -0.83, "structure_is_from": "Alexandria"}, {"formula": "Sc2Ta4Al3C3", "space_group": "C2/c", "share_of_atoms": 0.25, "formation_energy_eV_per_atom": -0.669, "structure_is_from": "OQMD"}, {"formula": "ScAl2", "space_group": "Fd-3m", "share_of_atoms": 0.188, "formation_energy_eV_per_atom": -0.53, "structure_is_from": "the Materials Project"}], "energy_above_that_mixture_meV_per_atom": 60}, "notes_on_the_results": {"notes": ["Through its 3 C, each Sc shares edges with 2 Sc and 1 Ta, and corners with 5 Sc (Sc–C–Sc 88 to 180°) and 4 Ta. Through its 3 C, Ta shares edges with 2 Sc and 1 Ta, and corners with 8 Sc and 1 Ta (Ta–C–Ta 180°). That count leaves out Al.", "No lower state came from starting with parallel or opposed spins."]}, "run_times": {"relaxation_and_ground_state": ["The learned potential PET-MAD, first guess at the structure, which DFT may not use (24 atoms): 13 s on 4 vCPUs (AMD EPYC).", "r²SCAN single point (24 atoms, 24 k-points, spin-polarised): 23 s on 4 vCPUs (AMD EPYC).", "r²SCAN single point, 12 runs: from 8 s (24 atoms, 100 k-points, light settings) to 48 s (24 atoms, 100 k-points, spin-polarised, light settings) on 16 vCPUs, summing to 4.4 min.", "r²SCAN relaxation (24 atoms, 96 k-points, 5 steps): 13 s on 16 vCPUs (AMD EPYC).", "r²SCAN single point with band energies (24 atoms, 120 k-points, bands at 164 k-points): 50 s on 16 vCPUs (Intel Xeon).", "r²SCAN single point with density of states (24 atoms, 50 k-points, 400-point k-mesh for the density of states): 24 s on 16 vCPUs (AMD EPYC).", "r²SCAN+SOC single point with density of states (24 atoms, 50 k-points, 400-point k-mesh for the density of states): 56 s on 16 vCPUs (AMD EPYC).", "Together these used 1.9 vCPU-hours."]}}